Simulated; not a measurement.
{"formula": "Pt2NiAl", "space_group": "Cmmm", "property": "relaxed structure and formation energy", "method": {"name": "r²SCAN", "program": "our DFT code", "known_error": "On magnetic metals in our tests, it missed measured formation enthalpies by 0.08 eV per atom and volumes by 2% on average. Its competing phases and elements may have used any of our builds. Put on one zero, their energies agreed within 0.13 meV per atom in nine of ten, but about one magnetic run in fifty ended in another state."}, "notes": ["A learned potential took the relaxation's first steps, and DFT finished it. No distortion of lower symmetry was looked for, except any that an order of spins or orbitals brings, so the crystal may be unstable against one.", "The values with spin–orbit coupling rest on a further run, with no atom moved and the spins started along c. All the others leave it out. In our tests on six compounds, our DFT code and VASP differed by 0.01 eV per atom on average in the coupling's effect on the formation energy.", "The hull is built from a list of measured and predicted phases of these elements, in the same method. Most of those were relaxed by a learned potential and then loosely by DFT, which in a few left the potential's cell as it was.", "In our tests the cohesive energies of 22 transition metals missed by 0.4 eV per atom on average, and a compound carries its elements' errors in proportion.", "The states at the Fermi level are averaged over about 0.1 eV.", "The formation energy is relative to fcc Pt, ferromagnetic fcc Ni and fcc Al.", "r²SCAN can give a metal moments that are too large, or that the real one lacks, and can choose the wrong order."], "caution": "Some of these results are doubtful; see the notes after them.", "structure": {"cell": {"a": 5.519, "b": 6.965, "c": 2.826}, "sites": [["Pt", "4e", 0.25, 0.25, 0], ["Ni", "2c", 0.5, 0, 0.5], ["Al", "2d", 0, 0, 0.5]], "relaxed_in": "r²SCAN", "before_relaxation": {"source": "a calculated one from the Alexandria database", "space_group": "Cmmm", "cell": {"a": 5.562, "b": 6.944, "c": 2.881}, "sites": [["Pt", "4e", 0.25, 0.25, 0], ["Ni", "2c", 0.5, 0, 0.5], ["Al", "2d", 0, 0, 0.5]]}}, "values": {"formation_energy_eV_per_atom": -0.666, "energy_above_hull_meV_per_atom": 45, "cohesive_energy_eV_per_atom": 5.57, "band_gap_eV": 0.0, "states_at_fermi_level_per_eV_per_atom": 0.56, "unenhanced_sommerfeld_coefficient_mJ_per_K2_per_mol_of_atoms": 1.33, "density_g_per_cm3": 14.55, "volume_Å3_per_atom": 13.58, "magnetic_order": "ferromagnetic", "kind_of_order_is_decided_in_this_method": false, "net_moment_μB_per_formula_unit": 0.85, "formation_energy_with_spin_orbit_eV_per_atom": -0.646, "band_gap_with_spin_orbit_eV": 0.0, "states_at_fermi_level_with_spin_orbit_per_eV_per_atom": 0.54, "dimensions_of_bonding": 3, "is_polar": false, "nearest_neighbours_Å": {"Pt–Al": 2.63, "Pt–Ni": 2.63}, "neighbours": {"Pt": "4 Al at 2.63 Å, 4 Ni at 2.63 Å and 4 Pt (2 at 2.76 and 2 at 2.83 Å) [cuboctahedron]", "Ni": "8 Pt at 2.63 Å, 2 Al at 2.76 Å and 2 Ni at 2.83 Å [cuboctahedron]", "Al": "8 Pt at 2.63 Å, 2 Ni at 2.76 Å and 2 Al at 2.83 Å [cuboctahedron]"}, "lowest_mixture_of_other_formulas": [{"formula": "Pt2Al", "space_group": "Pmma", "share_of_atoms": 0.6, "formation_energy_eV_per_atom": -0.906, "structure_is_from": "the Materials Project"}, {"formula": "Ni3Pt", "space_group": "Pm-3m", "share_of_atoms": 0.2, "formation_energy_eV_per_atom": -0.09, "structure_is_from": "the Materials Project"}, {"formula": "Ni2PtAl", "space_group": "P4/mmm", "share_of_atoms": 0.2, "formation_energy_eV_per_atom": -0.592, "structure_is_by_analogy": true}], "energy_above_that_mixture_meV_per_atom": 14}, "notes_on_the_results": {"notes": ["The crystal lies 45 meV per atom above another structure of this formula, one from Alexandria in space group P4/mmm. That structure has a formation energy of −0.711 eV per atom and 13.5 Å³ per atom, and is listed with 4 atoms in its primitive cell. On its own mesh of k-points, that structure's gap is zero in r²SCAN.", "The magnetic order is undecided, since the lowest states are too close to rank with confidence."]}, "run_times": {"relaxation_and_ground_state": ["The learned potential PET-OMat, first guess at the structure, which DFT may not use (4 atoms): 11 s on 4 vCPUs (AMD EPYC).", "Our DFT code, r²SCAN single point, 11 runs: from 9 s (4 atoms, 640 k-points, light settings) to 62 s (8 atoms, 330 k-points, spin-polarised, light settings) on 4 vCPUs (Intel Xeon), summing to 4.7 min.", "Our DFT code, r²SCAN single point, 5 runs (spin-polarised): from 8 s (16 atoms, 180 k-points, light settings) to 1.9 min (8 atoms, 2,304 k-points) on 16 vCPUs, summing to 3.0 min.", "Our DFT code, r²SCAN relaxation, 5 runs (spin-polarised, 5 steps): from 8 s (4 atoms, 686 k-points) to 1.9 min (8 atoms, 2,304 k-points) on 16 vCPUs, summing to 3.0 min.", "Our DFT code, r²SCAN single point with band energies (4 atoms, 4,608 k-points, bands at 602 k-points, spin-polarised): 14 s on 16 vCPUs (AMD EPYC).", "Our DFT code, r²SCAN single point with density of states (4 atoms, 2,662 k-points, spin-polarised): 10 s on 16 vCPUs (AMD EPYC).", "Our DFT code, r²SCAN+SOC single point with density of states (4 atoms, 2,662 k-points): 26 s on 16 vCPUs (AMD EPYC).", "Together these used 2.2 vCPU-hours."]}}